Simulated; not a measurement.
{"formula": "RbMnOsO6", "space_group": "P312", "property": "Bader charges", "method": {"name": "r²SCAN, with Bader's analysis of the density", "program": "our DFT code", "known_error": "In our tests on over 100 crystals, our DFT code's and VASP's mean charges of an element differed by 0.01 e in the median, and by about 0.3 e at most, in perchlorates, where our DFT code's match a calculation with all the electrons."}, "notes": ["A Bader charge is not an oxidation state: in a salt it's usually smaller, and in an alloy it also counts how the atoms share the space.", "Our own script averages the atoms' charges, and gives any maximum of the density on a bond between two like atoms of a non-metal or metalloid to those atoms.", "The values leave out spin–orbit coupling.", "The remaining notes are on the crystal's structure and ground state.", "With spin–orbit coupling a gap in r²SCAN is usually too narrow, so it needn't be nearer the real one than the gap without.", "The magnetic orders were compared without spin–orbit coupling, which is strong on Os, and can change which is lowest.", "r²SCAN can choose the wrong magnetic order, or give one to a crystal that really has none."], "caution": "The crystal's structure or ground state is in some doubt; see the notes after the results.", "values": {"mean_charges_e": {"Rb": 0.92, "Mn": 1.99, "Os": 2.73, "O": -0.94}, "mean_basin_volumes_Å3": {"Rb": 27.1, "Mn": 6.7, "Os": 9.8, "O": 14.9}}, "structure": {"cell": {"a": 5.076, "c": 6.237}, "sites": [["Rb", "1a", 0, 0, 0], ["Mn", "1d", "1/3", "2/3", 0.5], ["Os", "1f", "2/3", "1/3", 0.5], ["O", "6l", 0.3986, 0.0002, 0.67]], "relaxed_in": "r²SCAN", "starting_structure": "a calculated one from the Alexandria database"}, "ground_state": {"method": "r²SCAN", "program": "our DFT code", "energy_above_hull_meV_per_atom": 64, "magnetic_order": "antiferromagnetic"}, "notes_on_the_results": {"notes": ["The basins leave out 4% of the cell, where the density is under 0.001 electrons per bohr³.", "The remaining notes are on the crystal's structure and ground state.", "In its magnetic order, a distortion shifts atoms by up to 0.05 Å, which is averaged out in the structure that is given.", "The ground state's band edges weren't searched for again with spin–orbit coupling, so its gap with that may be too wide.", "Without a U, the gap in r²SCAN of a compound with moments on an open d shell can be several times too narrow."]}, "run_times": {"this_property": ["Our DFT code, r²SCAN single point with Bader charges (36 atoms, 128 k-points, spin-polarised): 5.3 min on 16 vCPUs (Intel Xeon)."]}}